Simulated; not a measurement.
{"formula": "ZrSb(PO4)3", "space_group": "R3c", "property": "band gap under pressure", "method": {"name": "r²SCAN, from cells of slightly less and more volume with the shape and atoms relaxed, at 0 K", "program": "dft", "known_error": "In our tests of r²SCAN on nine mostly stiff crystals without moments, the gap's dE/d ln V was on average 1.0 eV from the measured one and its dE/dP 7 meV per GPa, though a soft crystal's error per GPa can be many times that."}, "notes": ["The slopes leave out spin–orbit coupling, which can change them.", "The remaining notes are on the crystal's structure and ground state.", "The gap in r²SCAN is typically 20 to 30% too narrow, by our tests."], "caution": "Some of these results are doubtful; see the notes after them.", "structure": {"cell": {"a": 8.722, "c": 22.303}, "sites": [["Zr", "6a", 0, 0, 0.0009], ["Sb", "6a", 0, 0, 0.2173], ["P", "18b", 0.0627, 0.3733, 0.2795], ["O", "18b", 0.0122, 0.1914, 0.5583], ["O", "18b", 0.0592, 0.1956, 0.2725], ["O", "18b", 0.1318, 0.4555, 0.6232], ["O", "18b", 0.1815, 0.4547, 0.336]], "relaxed_in": "r²SCAN", "starting_structure": "a guess, made by putting other elements into another crystal's structure, and relaxing or resizing it with learned potentials"}, "values": {"gap_slope_with_pressure_meV_per_GPa": null, "gap_slope_with_log_volume_eV": null, "least_direct_gap_slope_with_log_volume_eV": null, "hydrostatic_bulk_modulus_GPa": 78.5}, "ground_state": {"method": "r²SCAN", "program": "dft", "energy_above_hull_meV_per_atom": 3, "band_gap_eV": 3.27, "band_gap_with_spin_orbit_eV": 3.28, "magnetic_order": "none"}, "notes_on_the_results": {"notes": ["With 2% less and more volume (steps of 0.02 in ln V), and the shape and atoms relaxed, the pressure changes by +1.23 and −1.91 GPa, which is a bulk modulus of 78.5 GPa. Each 1% of volume changes a by −0.06% and c by 1.11%.", "The r²SCAN gap changes by +121 meV when squeezed and by −178 meV when stretched. Those make no single slope. The squeezed side alone gives a dE/d ln V of −6.04 eV and the stretched side −8.91, and neither counts as a result.", "The least direct gap changes by +121 meV when squeezed and by −176 meV when stretched. Those make no single slope. The squeezed side alone gives a dE/d ln V of −6.04 eV and the stretched side −8.79, and neither counts as a result.", "Its elastic constants didn't settle whether the structure is mechanically stable, and these results are for it with its symmetry kept."]}, "run_times": {"this_property": ["r²SCAN relaxation in a fixed cell, 7 runs (34 atoms, 108 k-points): from 21 s (2 steps) to 46 s (6 steps) on 16 vCPUs (AMD EPYC), summing to 4.1 min.", "r²SCAN single point with band energies, 3 runs (34 atoms, bands at 24 k-points): from 12 s to 16 s (both of those: 25 k-points) on 16 vCPUs (AMD EPYC), summing to 42 s.", "Together these used 77 vCPU-minutes."]}}